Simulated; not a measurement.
{"material": "amorphous SiO₂/largely crystalline HfO₂ with an oxide layer of 75% Zr and 25% Mg", "family": "dipole layers between amorphous silica and largely crystalline hafnia", "design": {"dopant": "Mg", "codopant": "Zr", "share": 75}, "added_cations_1e14_per_cm2": {"Mg": 1.81, "Zr": 5.44}, "method": "Learned potentials made this structure. NEP89 quenched the two films, and PET-MAD relaxed them, and then, with every mass set to 25 u, melted the middle of the stack at 5000 K, held it at 3200 K for 4.5 ps, cooled it to 1400 K in 9 ps and then to 100 K, and relaxed it. r²SCAN at 500 eV (PAW, Γ point, dipole correction) then relaxed it for up to 12 steps, towards 0.12 eV/Å. Atoms tagged 0 stayed where the potentials put them, and those tagged 2 moved as one body. The undoped stacks' and crystalline oxides' values were calculated beforehand in the DFT code, with the same PAW files. A threshold shift is the vacuum step of a blank, which is the same stack with a layer of HfO₂, less this stack's.", "check_against_measurements": "This method missed its check: for six elements, differences between mean shifts were 0.32 V off, where 0.25 was allowed and predicting no change gives 0.44. That supports a large change's direction, and not its size. The other quantities are unchecked. No measured shift was compared for Zr.", "limits": "There is no silicon channel, gate metal or fixed charge, and the layer was put at the interface by hand. The potentials have no explicit long-range electrostatics. PET-MAD's energies favour large dipoles more than r²SCAN's do, so it probably exaggerates differences between layers. The slab's free faces can set its gap. The melt's height is fixed by an assumed volume for each oxide, which the added thickness mostly repeats.", "note": "This is one small glass. Its step scatters from glass to glass by 0.6 to 1.2 V, depending on the layer, so only the mean of many is a prediction. A state's shares are as the DFT code divides it among the atoms, and another division would give other shares.", "zero_of_the_shifts": "The blank only adds HfO₂ to HfO₂, which should shift nothing, yet its vacuum step lies 0.26 ± 0.05 V from that of the stack with no layer, for an unknown cause. So the zero of these shifts is unsure by about that much, and those from the blank were mostly more negative than the measured ones. This layer's mean shift is negative from the blank and positive from the stack with no layer, so the calculation doesn't show which way it moves a threshold.", "threshold_shift_of_all_cells_V": {"mean": -0.092, "standard_error": 0.061, "cells": 128, "mean_from_the_stack_with_no_layer": 0.173}, "r2SCAN": {"vacuum_step_hafnia_less_silica_eV": -2.169, "slab_gap_eV": 3.193, "highest_filled_state_shares": {"O": 0.95, "Si": 0.04, "Hf": 0.0, "Mg": 0.01, "Zr": 0.0}, "lowest_empty_state_shares": {"O": 0.37, "Si": 0.0, "Hf": 0.58, "Mg": 0.0, "Zr": 0.05}, "threshold_shift_V": 1.2, "largest_force_left_eV_per_angstrom": 0.065, "dopants": {"Mg": {"effective_coordination_number": 3.48, "oxygen_bond_angstrom": 1.98, "share_of_its_oxygens_on_Si": 0.88, "share_of_its_oxygens_on_Hf": 0.0}, "Zr": {"effective_coordination_number": 4.5, "oxygen_bond_angstrom": 2.04, "share_of_its_oxygens_on_Si": 0.41, "share_of_its_oxygens_on_Hf": 0.5}}, "Si_O_Si_bridges": 40, "oxygens_on_one_Si": 16, "O_O_bonds": 0}, "structure_from_the_learned_potentials": {"cell_angstrom": [10.5, 10.5, 29.0], "elements": "O O O Si O O Si O O Si Si Si O O Si Si O Si O Si O Si Si Si O O Si O Si O O O Si Si O O Si O O Si O O Si O O O O O O O O O O Si O Si Si O O Si O O O O O O O O Si O O O O Hf Hf O O O O O O O O Hf Hf O O Hf O O O Hf O O O O Hf Hf O O O O Hf O Hf O O O Hf O Hf Hf O O O O O Hf Hf Hf O O O Hf Hf O O Hf O Hf O O O Hf O Hf O O O O Hf O Hf O O Mg Zr O O O O Zr O Zr O O O O Mg O Zr Zr O O O Zr", "tags": "0110111100111100010000100000110111010111101111010000110011100111100010102121122122212112121111111122221112222122121112211221221112222211211222111111111111111111111111", "positions_angstrom": [[9.99, 1.163, 5.378], [0.771, 3.446, 15.181], [2.469, 5.857, 12.733], [6.334, 0.602, 7.168], [10.373, 8.356, 9.328], [5.364, 9.387, 10.803], [0.283, 1.928, 14.921], [8.247, 8.426, 10.847], [8.33, 4.993, 7.871], [7.31, 4.896, 9.135], [10.011, 2.564, 9.258], [4.3, 8.521, 9.906], [9.147, 0.059, 10.148], [10.031, 4.146, 9.622], [10.016, 8.405, 7.759], [2.273, 7.023, 6.988], [2.165, 5.665, 6.09], [7.806, 6.908, 11.025], [5.89, 4.426, 8.454], [10.462, 2.546, 6.167], [2.137, 4.033, 8.16], [7.879, 7.685, 5.945], [3.732, 5.772, 11.704], [8.198, 4.75, 6.254], [9.816, 9.944, 7.258], [5.176, 10.099, 6.616], [4.969, 8.501, 6.838], [7.59, 0.715, 6.15], [5.922, 6.389, 13.404], [7.184, 6.458, 9.618], [8.616, 7.689, 7.382], [5.012, 5.278, 12.583], [10.33, 5.035, 10.934], [9.666, 9.122, 10.647], [2.608, 6.528, 8.513], [7.427, 4.143, 10.537], [9.007, 10.452, 5.933], [0.721, 1.643, 13.359], [3.406, 4.728, 10.457], [7.806, 0.806, 9.689], [0.305, 4.054, 12.189], [3.49, 7.952, 6.394], [3.198, 10.218, 16.495], [9.202, 6.076, 11.404], [8.431, 2.176, 9.137], [7.105, 9.913, 12.823], [8.546, 9.016, 5.181], [10.409, 6.284, 14.744], [6.987, 0.029, 8.533], [0.841, 7.789, 7.037], [8.214, 6.169, 5.411], [1.482, 3.083, 5.807], [3.962, 7.193, 10.923], [5.966, 10.467, 11.809], [6.249, 7.796, 6.1], [5.566, 3.624, 7.055], [2.329, 5.167, 9.334], [6.663, 2.792, 14.047], [0.38, 1.986, 10.541], [2.477, 4.132, 6.575], [10.492, 2.224, 7.75], [7.522, 3.965, 18.266], [2.88, 9.181, 9.748], [0.295, 8.951, 11.72], [3.27, 7.069, 18.034], [5.664, 2.043, 7.368], [4.088, 3.887, 6.427], [4.992, 8.235, 8.427], [10.436, 2.37, 12.092], [6.736, 4.058, 6.007], [1.125, 5.854, 10.311], [9.41, 3.754, 5.824], [3.63, 0.426, 21.805], [8.69, 0.367, 19.465], [2.217, 5.683, 22.29], [0.777, 1.103, 16.302], [2.612, 9.216, 20.12], [8.838, 2.184, 23.769], [8.84, 9.18, 23.771], [10.107, 5.842, 19.784], [1.102, 0.433, 22.005], [6.353, 3.934, 22.005], [0.78, 9.184, 23.817], [6.465, 5.853, 18.272], [10.134, 0.432, 23.397], [0.075, 0.366, 18.77], [7.715, 1.167, 17.774], [2.218, 9.183, 22.29], [2.654, 3.476, 17.816], [8.839, 5.684, 23.772], [10.272, 3.092, 18.765], [8.994, 4.222, 19.702], [7.756, 2.159, 20.158], [7.955, 9.143, 20.214], [7.504, 5.896, 20.077], [3.801, 3.351, 14.665], [2.049, 7.403, 19.414], [6.259, 2.373, 18.665], [8.881, 7.427, 21.812], [3.588, 9.181, 23.763], [8.882, 0.428, 21.814], [0.78, 2.184, 23.818], [0.147, 9.567, 17.018], [5.602, 0.142, 18.789], [4.014, 4.124, 16.418], [6.354, 0.435, 22.004], [3.629, 3.93, 21.807], [1.101, 3.933, 22.002], [4.882, 7.433, 23.392], [8.652, 9.299, 17.91], [7.47, 9.184, 22.297], [2.216, 2.184, 22.289], [0.334, 8.044, 18.533], [6.028, 2.183, 23.818], [2.386, 5.548, 20.181], [7.434, 8.481, 15.581], [6.62, 0.482, 15.506], [4.881, 0.432, 23.39], [10.134, 3.932, 23.396], [1.235, 1.99, 18.181], [2.261, 2.061, 20.046], [1.103, 7.432, 22.004], [6.355, 7.434, 22.006], [3.41, 3.856, 19.734], [4.882, 3.933, 23.391], [6.028, 5.682, 23.819], [2.854, 5.722, 15.714], [6.646, 9.602, 17.189], [5.026, 4.447, 18.782], [7.468, 2.184, 22.296], [3.587, 2.181, 23.76], [3.588, 5.684, 23.762], [0.781, 5.682, 23.816], [10.134, 7.432, 23.396], [9.158, 1.538, 15.043], [8.985, 7.465, 19.376], [3.631, 7.429, 21.805], [4.749, 2.224, 19.982], [5.96, 7.754, 17.872], [8.879, 3.931, 21.814], [7.469, 5.684, 22.298], [6.028, 9.185, 23.818], [3.848, 0.382, 19.726], [8.597, 4.368, 15.872], [3.381, 0.742, 15.31], [7.211, 2.952, 11.994], [4.284, 7.31, 16.25], [2.928, 0.557, 17.909], [6.739, 1.135, 10.896], [9.861, 9.322, 15.284], [8.345, 6.537, 17.63], [7.633, 2.714, 15.787], [4.933, 7.292, 14.321], [8.139, 10.046, 14.481], [5.419, 5.596, 16.489], [5.582, 2.683, 16.677], [4.902, 0.837, 12.668], [7.133, 5.811, 14.301], [1.592, 8.048, 10.55], [2.055, 9.074, 16.437], [1.454, 5.167, 14.328], [4.921, 1.692, 14.44], [6.741, 7.081, 12.206], [4.591, 9.364, 16.538], [8.899, 2.181, 12.315], [8.572, 6.33, 15.52]]}, "structure_after_r2SCAN": {"cell_angstrom": [10.5, 10.5, 29.0], "elements": "O O O Si O O Si O O Si Si Si O O Si Si O Si O Si O Si Si Si O O Si O Si O O O Si Si O O Si O O Si O O Si O O O O O O O O O O Si O Si Si O O Si O O O O O O O O Si O O O O Hf Hf O O O O O O O O Hf Hf O O Hf O O O Hf O O O O Hf Hf O O O O Hf O Hf O O O Hf O Hf Hf O O O O O Hf Hf Hf O O O Hf Hf O O Hf O Hf O O O Hf O Hf O O O O Hf O Hf O O Mg Zr O O O O Zr O Zr O O O O Mg O Zr Zr O O O Zr", "tags": "0110111100111100010000100000110111010111101111010000110011100111100010102121122122212112121111111122221112222122121112211221221112222211211222111111111111111111111111", "positions_angstrom": [[9.99, 1.163, 5.378], [0.795, 3.26, 15.11], [2.514, 5.793, 12.677], [6.334, 0.602, 7.168], [10.394, 8.361, 9.324], [5.398, 9.328, 10.743], [0.306, 1.758, 14.784], [8.323, 8.386, 10.874], [8.33, 4.993, 7.871], [7.31, 4.896, 9.135], [10.018, 2.561, 9.239], [4.29, 8.504, 9.88], [9.142, 0.054, 10.169], [10.052, 4.136, 9.624], [10.016, 8.405, 7.759], [2.273, 7.023, 6.988], [2.165, 5.665, 6.09], [7.852, 6.879, 11.016], [5.89, 4.426, 8.454], [10.462, 2.546, 6.167], [2.137, 4.033, 8.16], [7.879, 7.685, 5.945], [3.754, 5.725, 11.628], [8.198, 4.75, 6.254], [9.816, 9.944, 7.258], [5.176, 10.099, 6.616], [4.969, 8.501, 6.838], [7.59, 0.715, 6.15], [5.942, 6.287, 13.3], [7.215, 6.461, 9.611], [8.616, 7.689, 7.382], [5.056, 5.198, 12.445], [10.36, 5.015, 10.931], [9.705, 9.125, 10.641], [2.608, 6.528, 8.513], [7.455, 4.152, 10.532], [9.007, 10.452, 5.933], [0.761, 1.518, 13.228], [3.408, 4.682, 10.405], [7.822, 0.806, 9.667], [0.376, 4.007, 12.17], [3.49, 7.952, 6.394], [3.204, 10.018, 16.272], [9.229, 6.031, 11.438], [8.439, 2.179, 9.128], [7.132, 9.907, 12.688], [8.546, 9.016, 5.181], [10.448, 6.145, 14.577], [6.987, 0.029, 8.533], [0.841, 7.789, 7.037], [8.214, 6.169, 5.411], [1.482, 3.083, 5.807], [3.951, 7.166, 10.886], [5.968, 10.447, 11.703], [6.249, 7.796, 6.1], [5.566, 3.624, 7.055], [2.323, 5.164, 9.315], [6.689, 2.658, 13.945], [0.418, 1.956, 10.482], [2.477, 4.132, 6.575], [10.492, 2.224, 7.75], [7.523, 3.758, 17.984], [2.882, 9.183, 9.747], [0.33, 8.981, 11.722], [3.285, 6.866, 17.887], [5.664, 2.043, 7.368], [4.088, 3.887, 6.427], [4.992, 8.235, 8.427], [10.471, 2.318, 12.02], [6.736, 4.058, 6.007], [1.139, 5.849, 10.315], [9.41, 3.754, 5.824], [3.669, 0.221, 21.565], [8.73, 0.175, 19.232], [2.256, 5.478, 22.05], [0.813, 0.862, 16.104], [2.62, 9.011, 19.902], [8.877, 1.979, 23.53], [8.879, 8.975, 23.531], [10.116, 5.629, 19.526], [1.141, 0.228, 21.765], [6.392, 3.729, 21.765], [0.819, 8.979, 23.577], [6.452, 5.666, 18.049], [10.173, 0.227, 23.157], [0.106, 0.157, 18.56], [7.734, 0.968, 17.577], [2.257, 8.978, 22.05], [2.657, 3.267, 17.608], [8.878, 5.479, 23.532], [10.256, 2.864, 18.538], [8.99, 4.019, 19.448], [7.771, 1.979, 19.933], [7.972, 8.949, 19.979], [7.52, 5.68, 19.846], [3.816, 3.191, 14.484], [2.04, 7.185, 19.235], [6.26, 2.156, 18.454], [8.92, 7.222, 21.572], [3.627, 8.976, 23.523], [8.921, 0.223, 21.574], [0.818, 1.979, 23.578], [0.19, 9.353, 16.804], [5.609, -0.035, 18.563], [4.004, 3.966, 16.228], [6.393, 0.23, 21.764], [3.668, 3.725, 21.567], [1.14, 3.728, 21.762], [4.92, 7.228, 23.152], [8.689, 9.107, 17.693], [7.509, 8.979, 22.058], [2.255, 1.979, 22.05], [0.355, 7.833, 18.316], [6.066, 1.978, 23.578], [2.403, 5.328, 19.965], [7.461, 8.306, 15.379], [6.639, 0.291, 15.34], [4.92, 0.227, 23.15], [10.173, 3.727, 23.156], [1.244, 1.793, 17.954], [2.26, 1.85, 19.819], [1.142, 7.227, 21.764], [6.394, 7.229, 21.767], [3.419, 3.647, 19.5], [4.92, 3.728, 23.151], [6.067, 5.478, 23.579], [2.838, 5.541, 15.569], [6.659, 9.406, 16.973], [5.033, 4.259, 18.581], [7.507, 1.979, 22.057], [3.626, 1.976, 23.52], [3.627, 5.479, 23.522], [0.82, 5.477, 23.576], [10.173, 7.227, 23.156], [9.186, 1.37, 14.915], [8.998, 7.27, 19.129], [3.67, 7.224, 21.565], [4.739, 2.016, 19.748], [5.967, 7.568, 17.681], [8.918, 3.726, 21.574], [7.508, 5.479, 22.059], [6.067, 8.98, 23.578], [3.85, 0.173, 19.49], [8.689, 4.222, 15.656], [3.373, 0.563, 15.106], [7.223, 2.937, 11.955], [4.231, 7.144, 16.082], [2.915, 0.337, 17.692], [6.734, 1.15, 10.847], [9.892, 9.107, 15.092], [8.333, 6.351, 17.408], [7.68, 2.599, 15.656], [4.935, 7.182, 14.194], [8.176, 9.898, 14.314], [5.398, 5.428, 16.297], [5.575, 2.494, 16.489], [4.863, 0.755, 12.55], [7.122, 5.623, 14.166], [1.624, 8.051, 10.578], [2.101, 8.832, 16.201], [1.443, 4.986, 14.166], [4.949, 1.539, 14.332], [6.772, 7.074, 12.182], [4.606, 9.189, 16.351], [8.934, 2.201, 12.256], [8.604, 6.187, 15.318]]}, "run_times": ["melt and quench of 2 cells with the learned potential PET-MAD, 64 runs (166 atoms): 2,265 to 5,915 s each on 4 vCPUs (AMD EPYC, Intel Xeon).", "r²SCAN relaxation, 128 runs (166 atoms): 116 to 1,186 s each on 16 vCPUs (AMD EPYC, Intel Xeon).", "HSE06 single point, 4 runs (166 atoms): 663 to 795 s each on 16 vCPUs (AMD EPYC, Intel Xeon)."]}